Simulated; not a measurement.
{"formula": "Na3NdSc2Te6", "space_group": "C2/m", "property": "point defect", "of": {"defect": "Zr on Sc's site"}, "method": {"name": "r²SCAN+rVV10 supercell at one k-point, searched from several starting structures in PBEsol, corrected for its size, and set against HSE06's band edges", "program": "VASP 6.6.1, with our DFT code for the band edges and the permittivity, and pydefect 0.10.1 for the correction"}, "notes": ["Charges from +1 to −1 were calculated, in a supercell of 48 atoms whose images lie 11.7 Å apart. There, at one mean-value k-point, away from Γ, VASP relaxed eleven defect structures with PBEsol, and then, with r²SCAN+rVV10, the best at each charge that the defect held. A relaxation stops, often at its first step in the second functional, once it is predicted to gain under 4 meV more in the first or 8 meV in the second, and that gain is counted. One that runs out of steps may have up to 50 meV left. The size correction (after Kumagai and Oba) uses a static permittivity of 10.4 to 19.8 by axis.", "Where Zr has a partly filled d or f shell, its levels are less sure, since r²SCAN misplaces such a shell.", "The remaining notes are on the crystal's structure and ground state.", "Nd is calculated as trivalent, with its 4f electrons held in the core, so their moment and levels are left out. Its PAW file is pslibrary's, regenerated with an added f projector that was set by agreement with VASP.", "Without spin–orbit coupling, a narrow gap in r²SCAN+rVV10 of a compound of Sb, Te, Hg or Tl can be too wide as well as too narrow.", "With spin–orbit coupling a gap in r²SCAN+rVV10 is usually too narrow, so it needn't be nearer the real one than the gap without.", "The ground state's values with spin–orbit coupling are our DFT code's without it, plus the changes that VASP finds in r²SCAN, since our DFT code can't add it with our PAW files that hold 4f electrons in the core."], "caution": "Some of these results are doubtful; see the notes after them.", "structure": {"cell": {"a": 7.481, "b": 12.965, "c": 7.824, "beta": 108.7}, "sites": [["Na", "2a", 0, 0, 0], ["Na", "4g", 0, 0.3402, 0], ["Nd", "2d", 0, 0.5, 0.5], ["Sc", "4h", 0, 0.1679, 0.5], ["Te", "4i", 0.2237, 0, 0.7283], ["Te", "8j", 0.2468, 0.1761, 0.2702]], "relaxed_in": "r²SCAN+rVV10", "starting_structure": "a calculated one from the Alexandria database"}, "values": {"host_band_gap_eV": 1.52, "stable_charges": [1, 0, -1], "transition_levels": [{"charges": "+1/0", "above_valence_band_eV": 0.99, "below_conduction_band_eV": 0.53}, {"charges": "0/-1", "above_valence_band_eV": 1.36, "below_conduction_band_eV": 0.16}], "formation_energy_with_fermi_level_at_valence_band_top_eV": {"+1": -0.84, "0": 0.15, "-1": 1.5}, "formation_energy_with_fermi_level_in_mid_gap_eV": -0.08, "growth_for_these_energies": {"favours_the_defect": "most", "chemical_potentials_from_elements_at_0_K_eV": {"Zr": -0.84, "Sc": -2.03}, "in_equilibrium_with": ["the phases into which the crystal would decompose, in its place", "solid NaScTe₂ (structure by analogy)", "solid ZrTe from the Materials Project", "solid Na₂ZrTe₃ (structure by analogy)"]}, "unpaired_electrons": {"+1": 0, "0": 1, "-1": 2}, "capture_of_a_carrier": {"charge_before": 0, "captures": "hole", "zero_phonon_line_eV": 0.99, "relaxation_energy_eV": 0.22, "mean_phonon_energy_meV": 18, "huang_rhys_factor": 12.2, "classical_barrier_to_nonradiative_capture_eV": 0.65, "emission_peak_if_radiative_eV": 0.76, "emission_width_at_300_K_eV": 0.26}}, "ground_state": {"method": "r²SCAN+rVV10", "program": "our DFT code", "energy_above_hull_meV_per_atom": 12, "magnetic_order_without_4f_moments": "none"}, "notes_on_the_results": {"notes": ["Aligned by the mean electrostatic potential, HSE06's valence-band top lies 0.20 eV below r²SCAN+rVV10's, and its conduction-band bottom 0.22 eV above r²SCAN+rVV10's, whose gap is 1.10 eV with the supercell's settings. These values leave out spin–orbit coupling, which narrows the ground state's gap by 0.28 eV. The 4f electrons of Nd are held in the core, so any band edge, level or trapping that they would bring is left out. Unless it is said below, a deep level stays put while those edges move, so its depth changes by that edge's shift.", "At a charge of +1, it has 6 Te at 2.90 to 2.97 Å, where Sc had 6 Te at 2.96 Å. At a charge of 0, with one unpaired electron and 65% of the atoms' spin on one Zr, it has 6 Te at 2.96 to 3.00 Å, where Sc had 6 Te at 2.96 Å. At a charge of −1, with two unpaired electrons and 50% of the atoms' spin on one Zr, it has 6 Te at 2.97 to 3.02 Å, where Sc had 6 Te at 2.96 Å.", "These energies put the crystal 12 meV per atom above its competing phases of other formulas, which is within the functional's error, so it is taken as level with them, which narrows the chemical potentials' range or fixes them.", "At a charge of 0 the defect can capture a hole from the valence-band top, which frees 0.99 eV. The atoms then move, by 2.2 amu^½ Å in mass-weighted distance, and give 0.22 eV to phonons, so the emission peaks at 0.76 eV. Of that relaxation, 0.12 eV is the correction for the cell's size, mostly for the ions' polarisation beyond it. The motion and its forces are only those within the cell. By the forces that set off that motion, the phonons' mean energy is 18 meV, and so the Huang–Rhys factor is 12. That makes the band 0.15 eV wide at half its height in the cold, and 0.26 eV at 300 K. The two states' parabolas cross 0.65 eV up, which is the classical barrier to capture without light. Any error in HSE06's gap passes into these energies. Stiff modes rule the phonons' mean energy, so the Huang–Rhys factor is a lower bound. In our tests in GaN, this method's emission peaks were 0.15 to 0.9 eV too low.", "With the Fermi level less than 0.84 eV above the valence-band top, or less than 0.01 eV below the conduction-band bottom, its energy is below zero, so it would form until it had pushed the Fermi level back.", "The level (0/−1) lies inside r²SCAN's own conduction band, and would leave the gap if it moved with that edge to HSE06's. Each charge's spin was chosen at a k-point that splits degenerate levels, and in PBEsol unless another came close there, so a higher one may be the true one. Only the nearest neighbours are listed, so longer bonds may be left out.", "The remaining notes are on the crystal's structure and ground state.", "The ground state's band edges weren't searched for again with spin–orbit coupling, so its gap with that may be too wide."], "on_the_method": {"known_error": "Twenty donors' levels were 0.15 eV from measured ones on average, but the seven deeper than 0.1 eV were 0.4 off and the worst 1.4; formation energies were 0.5 eV off for Schottky and Frenkel pairs, nearly all in halides, and a like calculation of neutral oxygen vacancies was 0.8 eV off."}}, "run_times": {"this_property": ["Our DFT code, r²SCAN single point, 2 runs (12 atoms): 13 s (3×3×3 k-mesh) and 31 s (108 k-points) on 4 vCPUs (Intel Xeon).", "Our DFT code, r²SCAN single point with band energies (12 atoms, 3×3×3 k-mesh, bands at 69 k-points): 12 s on 16 vCPUs (Intel Xeon).", "Our DFT code, r²SCAN single point with band energies, 3 runs (12 atoms): from 18 s (3×3×3 k-mesh, bands at 15 k-points) to 25 s (3×3×3 k-mesh, bands at 32 k-points) on 4 vCPUs (Intel Xeon), summing to 62 s.", "Our DFT code, HSE06 single point with band energies (12 atoms, 45 k-points, bands at 4 k-points): 3.9 min on 16 vCPUs (Intel Xeon).", "Our DFT code, r²SCAN DFPT Γ-point phonons, permittivity and Born charges with their ground state (12 atoms, 45 k-points, 96-point k-mesh for the field's response in a reduced basis): 13 min on 16 vCPUs (AMD EPYC).", "Our DFT code, r²SCAN DFPT permittivity and Born charges with their ground state (12 atoms, 180 k-points, 640-point k-mesh for the field's response in a reduced basis): 23 min on 16 vCPUs (Intel Xeon).", "pydefect, finite-size charge corrections, 19 runs: 2 to 3 s each on 4 vCPUs, summing to 42 s.", "Its runs, timed or not, include those on the perfect crystal, and any on an element, but not those behind its hull of competing phases."]}}